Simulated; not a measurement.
{"formula": "K4IrH6", "space_group": "Im-3m", "property": "optical response and colour of a metal", "method": {"name": "r²SCAN", "program": "dft", "known_error": "In our tests on 21 metals, its reflectance near 633 nm missed the measured one by 4 percentage points in the median, but by 19 to 28 in copper, TiN and AuAl₂, and in an earlier test by 38 in VN."}, "notes": ["The spectrum is that of independent particles, without local fields or spin–orbit coupling. The free electrons' damping isn't calculated, but taken as 0.1 eV. The transitions between bands are smeared by 0.1 eV, and their lifetimes, which would smooth peaks and dips, are left out.", "A reflectance is a flat surface's at normal incidence, and the colour is that of its mirror reflection in daylight. They and ε are means over polarisations. The film is free-standing and has that mean ε, and the sunlight is AM1.5G. The sphere is far smaller than the wavelength, and a value for a range is a mean over photon energy. The dip is the lowest clear local minimum from 390 to 750 nm, and its place is only rough.", "The lowest plasmon is taken as the first energy at which ε₁ rises through zero with an ε₂ under 2, or under 5 if that zero is sharp. The strongest peak of energy loss can lie far higher."], "values": {"unscreened_plasma_energy_of_free_electrons_eV": 2.07, "lowest_plasmon_eV": 1.44, "interband_onset_eV": 0.31, "width_of_clear_window_above_plasmon_eV": 2.56, "reflectance_percent": {"450 nm": 6, "550 nm": 2, "633 nm": 2, "650 nm": 3}, "permittivity_at_633_nm": {"ε1": 1.0, "ε2": 0.59}, "dip_in_reflectance": {"wavelength_nm": 600, "reflectance_percent": 1}, "interband_ε2": {"0.5 eV": 6.2, "0.75 eV": 4.1, "1 eV": 1.6, "1.25 eV": 0.82, "1.5 eV": 0.55, "2 eV": 0.43, "3 eV": 0.47, "5 eV": 1.4}, "colour_CIELAB": {"L*": 16, "a*": -1, "b*": -19, "C*": 19}, "sunlight_absorbed_by_an_opaque_piece_percent": 79, "daylight_through_a_10_nm_film_percent": 97, "absorption_of_a_small_sphere_in_water_um2_per_um3": {"400 to 700 nm": 4.4, "700 to 1350 nm": 20}, "mean_interband_ε2_from_800_to_2500_nm": 2.5}, "structure": {"cell": {"a": 7.884}, "sites": [["K", "8c", 0.25, 0.25, 0.25], ["Ir", "2a", 0, 0, 0], ["H", "12e", 0.2138, 0, 0]], "relaxed_in": "r²SCAN", "starting_structure": "a calculated one from the Alexandria database"}, "ground_state": {"method": "r²SCAN", "program": "dft", "energy_above_hull_meV_per_atom": 68, "magnetic_order": "none"}, "notes_on_the_results": {"notes": ["With the transitions between bands, the lowest plasmon lies at 1.44 eV, where the mean ε₁ rises through zero and ε₂, with the free electrons' part, is 0.74.", "Up to 8 eV, the mean ε₂ of the transitions between bands has local peaks of 6.7 at 0.6 eV, 0.83 at 2.8 eV, 6.1 at 4.5 eV and 2.6 at 6.9 eV. It first reaches 1 at 0.31 eV. It stays under 1 from the plasmon up to 4.00 eV, which is a clear window of 2.56 eV.", "Between 0.5 and 5 eV, a small sphere of it in water absorbs with its most prominent peak at 4.64 eV, where its cross-section for each volume is 69 μm² per μm³ and ε is 0.05 + 3.2i. The sphere's plasmon needs ε₁ near −3.5 and a small ε₂.", "The remaining notes are on the crystal's structure and ground state.", "The crystal's relaxation began in space group P4/mnc with 22 atoms in the primitive cell, and ended within 0.03 Å of the higher symmetry of space group Im-3m.", "The ground state's Fermi level lies about 1.1 eV above a gap of about 1.5 eV, with 1 electron between them for every 11 atoms."]}, "run_times": {"this_property": ["r²SCAN single point with independent-particle optics (11 atoms, 7×7×7 k-mesh, 105 bands, k·p interpolation between the k-points): 27 s on 4 vCPUs (Intel Xeon)."]}}